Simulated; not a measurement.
{"formula": "CdZnTe2", "space_group": "Cm", "property": "surface energy and band edges", "of": {"face": "(0 1 0)", "termination": "CdZnTe2, with CdZnTe2 at 2.22 Å beneath it as cut"}, "method": {"name": "r²SCAN+rVV10 on a slab, with HSE06 for the band edges that are marked so", "program": "dft", "known_error": "In our tests on ten faces, ionisation energies were on average 0.4 eV off in HSE06 and 0.8 in r²SCAN, and up to 1.1 and 1.7 too low (MgO), and seven faces' affinities 0.3 and 0.4 eV off on average, and up to 0.9 and 1.2; the surface energy is untested."}, "notes": ["The cut breaks 3.6 Cd–Te (2.80 to 2.81 Å) and 3.6 Zn–Te (2.65 to 2.66 Å) bonds per nm², for the two new faces together.", "The slab is bare and stoichiometric. A learned potential (PET-OMat) chose its cut and starting positions, from which r²SCAN+rVV10 relaxed it, with its middle held. A reconstruction may have been missed.", "The remaining notes are on the crystal's structure and ground state.", "The gap in r²SCAN+rVV10 is typically 20 to 30% too narrow, by our tests.", "With spin–orbit coupling a gap in r²SCAN+rVV10 is usually too narrow, so it needn't be nearer the real one than the gap without."], "structure": {"cell": {"a": 14.74, "b": 4.433, "c": 7.747, "beta": 99.74}, "sites": [["Cd", "2a", 0, 0, 0], ["Cd", "2a", 0.2449, 0, 0.7371], ["Zn", "2a", 0.4938, 0, 0.4858], ["Zn", "2a", 0.7488, 0, 0.2468], ["Te", "2a", 0.1938, 0, 0.0712], ["Te", "2a", 0.4383, 0, 0.7911], ["Te", "2a", 0.6753, 0, 0.5347], ["Te", "2a", 0.9306, 0, 0.3174]], "relaxed_in": "r²SCAN+rVV10", "starting_structure": "a calculated one from the Alexandria database", "slab": {"atoms": 64, "thickness_A": 17.7, "surface_cell": {"a": 7.75, "b": 14.74, "gamma": 80.3}}}, "values": {"surface_energy_J_per_m2": 0.39, "ionisation_energy_eV": 5.4, "electron_affinity_eV": 4.01, "ionisation_energy_hse06_eV": 5.64, "electron_affinity_hse06_eV": 3.81, "gap_at_face_eV": 1.4, "tensile_surface_stress_averaged_over_directions_N_per_m": 0.3, "outer_atoms_move_out_from_slab_middle_A": {"Cd": -0.52, "Te": {"least": 0.12, "greatest": 0.32}, "Zn": -0.6}}, "ground_state": {"method": "r²SCAN+rVV10", "program": "dft", "energy_above_hull_meV_per_atom": 8, "magnetic_order": "none"}, "notes_on_the_results": {"notes": ["The values leave out spin–orbit coupling, which takes the crystal's gap from 1.40 to 1.15 eV, and can move both band edges."]}, "run_times": {"this_property": ["The learned potential PET-OMat, first guess at the structure, which DFT may not use (8 atoms): 7 s on 4 vCPUs (Intel Xeon).", "The learned potential PET-OMat, screening and relaxations of candidate slabs, 3 runs (at most 128 atoms): from 31 s (1 face) to 2.3 min (15 faces) on 16 vCPUs, summing to 4.5 min.", "r²SCAN+rVV10 relaxation in a fixed cell, 8 runs (cell with vacuum): from 30 s (40 atoms, 4 k-points, 4 steps) to 1.8 min (64 atoms, 4 k-points, 6 steps) on 16 vCPUs (AMD EPYC), summing to 9.8 min.", "r²SCAN+rVV10 single point, 14 runs (cell with vacuum): from 13 s (40 atoms, 2 k-points) to 76 s (64 atoms, 5 k-points) on 16 vCPUs, summing to 10 min.", "r²SCAN+rVV10 single point, 4 runs: from 13 s (8 atoms, 55 k-points) to 34 s (40 atoms, 2 k-points, cell with vacuum) on 4 vCPUs (AMD EPYC), summing to 77 s.", "r²SCAN+rVV10 single point with band energies, 4 runs (64 atoms, cell with vacuum): from 2.9 min to 3.7 min (both of those: 6 k-points, bands at 17 k-points) on 16 vCPUs, summing to 13 min.", "r²SCAN+rVV10 single point with band energies, 2 runs (8 atoms, bands at 1 k-point): 7 s (36 k-points) and 15 s (72 k-points) on 4 vCPUs (AMD EPYC).", "HSE06 single point (8 atoms, 72 k-points): 25 s on 16 vCPUs (AMD EPYC).", "HSE06 single point, 4 runs (40 atoms, cell with vacuum): from 15 min (2 k-points) to 34 min (3 k-points) on 16 vCPUs (AMD EPYC), summing to 94 min.", "Together these used 35 vCPU-hours.", "These runs were for 4 cuts of its faces together."]}}